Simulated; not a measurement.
{"formula": "ZnMnO3", "space_group": "R-3", "property": "relaxed structure and formation energy", "method": {"name": "r²SCAN+U (U = 1.7 eV on Mn)", "program": "dft", "known_error": "On oxides and halides with a U in our tests, it missed measured formation enthalpies by 0.03 eV per atom and volumes by 1% on average. Its competing phases and elements may have used any of our builds. Put on one zero, their energies agreed within 0.13 meV per atom in nine of ten, but about one magnetic run in fifty ended in another state."}, "notes": ["A learned potential took the relaxation's first steps, and DFT finished it. No distortion of lower symmetry was looked for, except any that an order of spins or orbitals brings, so the crystal may be unstable against one.", "The hull is built from a list of measured and predicted phases of these elements, in the same method. Most of those were relaxed by a learned potential and then loosely by DFT, which in a few left the potential's cell as it was.", "The energies of the metals with a U, and of O₂, F₂ and Cl₂, each have a shift that is fitted to measured formation enthalpies.", "The formation energy is relative to hcp Zn, Mn's fitted energy and O₂'s fitted energy.", "The relaxed crystal is itself among the listed phases, one from the Materials Project.", "In our tests on oxides, the gap in r²SCAN with a U missed measured ones by 0.5 eV on average, and was about as often too wide as too narrow.", "r²SCAN+U can choose the wrong magnetic order, or give one to a crystal that really has none."], "structure": {"cell": {"a": 4.961, "c": 13.756}, "sites": [["Zn", "6c", 0, 0, 0.134], ["Mn", "6c", 0, 0, 0.3409], ["O", "18f", 0.0155, 0.3745, 0.9229]], "relaxed_in": "r²SCAN+U (U = 1.7 eV on Mn)", "before_relaxation": {"source": "a calculated one from the Materials Project", "space_group": "R-3", "cell": {"a": 4.955, "c": 13.756}, "sites": [["Zn", "6c", 0, 0, 0.1342], ["Mn", "6c", 0, 0, 0.341], ["O", "18f", 0.0149, 0.3749, 0.923]]}}, "values": {"formation_energy_eV_per_atom": -1.822, "energy_above_hull_meV_per_atom": 8, "band_gap_eV": 2.07, "gap_is_direct": false, "least_direct_gap_eV": 2.13, "density_g_per_cm3": 5.72, "volume_Å3_per_atom": 9.77, "magnetic_order": "ferromagnetic", "kind_of_order_is_decided_in_this_method": true, "net_moment_μB_per_formula_unit": 3.0, "dimensions_of_bonding": 3, "is_polar": false, "nearest_neighbours_Å": {"Mn–O": 1.9, "Zn–O": 1.98}, "neighbours": {"Zn": "6 O (3 at 1.98 and 3 at 2.26 Å) [ZnO₆ octahedron, uneven bonds, angles 71 to 105°]", "Mn": "6 O (3 at 1.90 and 3 at 1.91 Å) [MnO₆ octahedron, angles 82 to 97°]", "O": "2 Mn at 1.90 and 1.91 Å and 2 Zn at 1.98 and 2.26 Å"}, "shortest_distances_of_other_pairs_Å": {"Zn–Mn": 2.85, "Mn–Mn": 2.87, "Zn–Zn": 3.0}, "lowest_mixture_of_other_formulas": [{"formula": "Zn2Mn3O8", "space_group": "Pmn2_1", "share_of_atoms": 0.65, "formation_energy_eV_per_atom": -1.84, "structure_is_by_analogy": true}, {"formula": "Zn2MnO4", "space_group": "P4_322", "share_of_atoms": 0.35, "formation_energy_eV_per_atom": -1.81, "structure_is_by_analogy": true}], "energy_above_that_mixture_meV_per_atom": 8}, "notes_on_the_results": {"notes": ["Through its 6 O, Zn shares a face with 1 Mn, edges with 3 Zn, and corners with 9 Mn. Through its 6 O, Mn shares a face with 1 Zn, edges with 3 Mn, and corners with 9 Zn.", "Learned potentials relaxed some other structures of this formula and put them higher, and DFT didn't calculate them. The nearest is in space group Pnma, and is estimated to lie about 75 meV per atom higher.", "Occupations of the d shells' natural orbitals, out of 1 for each spin, with U = 1.7 eV on Mn: Mn, majority 0.99 × 3, 0.49 × 2 and minority 0.32 × 2, 0.12 × 3.", "The band gap is indirect, from a point near k = (0.28, 0.16, 0.88) to a point near k = (0.2, 0.4, 1). Both edges of the gap belong to the majority spin. The least direct gap within one spin lies at a point near k = (0.24, 0.31, 1). Here k is in the reciprocal axes of the conventional cell."]}, "run_times": {"relaxation_and_ground_state": ["r²SCAN+U single point, 10 runs: from 5 s (10 atoms, 98 k-points, spin-polarised) to 16 s (10 atoms, 432 k-points, spin-polarised) on 4 vCPUs, summing to 87 s.", "r²SCAN+U single point, 8 runs (spin-polarised): from 7 s (20 atoms, 54 k-points, light settings) to 19 s (40 atoms, 128 k-points) on 16 vCPUs (AMD EPYC), summing to 77 s.", "r²SCAN+U relaxation (10 atoms, 98 k-points, spin-polarised, 6 steps): 14 s on 4 vCPUs (Intel Xeon Platinum 8488C).", "r²SCAN+U single point with band energies, 3 runs (10 atoms, 8×8×8 k-mesh, spin-polarised): from 7 s (bands at 19 k-points) to 11 s (bands at 142 k-points) on 16 vCPUs (AMD EPYC), summing to 26 s.", "Together these used 34 vCPU-minutes."]}}